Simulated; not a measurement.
{"formula": "ScInGe", "space_group": "Cmcm", "property": "optical response and colour of a metal", "method": {"name": "r²SCAN", "program": "dft", "known_error": "In our tests on 21 metals, its reflectance near 633 nm missed the measured one by 4 percentage points in the median, but by 19 to 28 in copper, TiN and AuAl₂, and in an earlier test by 38 in VN."}, "notes": ["The spectrum is that of independent particles, without local fields or spin–orbit coupling. The free electrons' damping isn't calculated, but taken as 0.1 eV. The transitions between bands are smeared by 0.1 eV, and their lifetimes, which would smooth peaks and dips, are left out.", "A reflectance is a flat surface's at normal incidence, and the colour is that of its mirror reflection in daylight. They and ε are means over polarisations. The film is free-standing and has that mean ε, and the sunlight is AM1.5G. The sphere is far smaller than the wavelength, and a value for a range is a mean over photon energy.", "The lowest plasmon is taken as the first energy at which ε₁ rises through zero with an ε₂ under 2, or under 5 if that zero is sharp. The strongest peak of energy loss can lie far higher. Over 8 eV ε₁ often grazes zero, so the plasmon can be many eV wide, and another zero could have counted. Its energy hasn't been tested against measurement."], "structure": {"cell": {"a": 4.173, "b": 10.431, "c": 5.734}, "sites": [["Sc", "4c", 0, 0.3206, 0.25], ["In", "4a", 0, 0, 0], ["Ge", "4c", 0, 0.6428, 0.25]], "relaxed_in": "r²SCAN", "starting_structure": "a guess, made by putting other elements into a known structure and scaling its cell"}, "values": {"unscreened_plasma_energy_of_free_electrons_eV": 3.78, "least_unscreened_plasma_energy_over_polarisations_eV": 3.46, "polarisation_of_plasmon_and_onset": "along a", "lowest_plasmon_eV": 14.12, "interband_onset_eV": null, "reflectance_percent": {"450 nm": 58, "550 nm": 56, "633 nm": 56, "650 nm": 56}, "permittivity_at_633_nm": {"ε1": 2.5, "ε2": 25}, "interband_ε2": {"0.5 eV": 35, "0.75 eV": 43, "1 eV": 37, "1.25 eV": 34, "1.5 eV": 34, "2 eV": 24, "3 eV": 18, "5 eV": 8.8}, "colour_CIELAB": {"L*": 80, "a*": -1, "b*": -1, "C*": 2}, "sunlight_absorbed_by_an_opaque_piece_percent": 41, "daylight_through_a_10_nm_film_percent": 17, "width_of_hyperbolic_range_eV": 0.0, "absorption_of_a_small_sphere_in_water_um2_per_um3": {"400 to 700 nm": 12, "700 to 1350 nm": 4.0}, "mean_interband_ε2_from_800_to_2500_nm": 37}, "ground_state": {"method": "r²SCAN", "program": "dft", "energy_above_hull_meV_per_atom": 133, "magnetic_order": "none"}, "notes_on_the_results": {"notes": ["The free electrons' plasma energy is 3.78 eV (4.4 along a, 3.5 along b and 3.5 along c). The plasmon is given for light polarised along a, where the crystal conducts best. That polarisation's ε₁ first rises through zero at 1.20 eV, but with an ε₂ of 29 that is too damped to count as a plasmon. The lowest zero that is sharp, or has little loss, is the plasmon at 14.12 eV.", "Up to 8 eV, the mean ε₂ of the transitions between bands has a local peak of 43 at 0.8 eV. For light polarised along a, the ε₂ of the transitions between bands is already over 1 at 0.3 eV, the lowest energy that is looked at, so no onset is given. A clear window, in which it stays under 1 just above the plasmon, is looked for only where the plasmon lies under 5 eV.", "At 633 nm, depending on the polarisation, it reflects 53% along a, 59% along b and 55% along c, a contrast of 5 points by the unrounded values.", "The absorption of a small sphere of it in water has no strong, clear peak between 0.5 and 5 eV, but rises to 56 μm² per μm³ by 5 eV. The sphere's plasmon needs ε₁ near −3.5 and a small ε₂.", "From 0.46 eV to 1.20 eV, ε₁ is negative for one polarisation and positive for another, and that is the widest of several such stretches. But to count as hyperbolic it has to be larger in size than ε₂ in both, and no such range is 0.05 eV wide. Within that stretch it comes nearest at 0.50 eV, where ε is −15 + 56i along a, 2.8 + 51i along b and 9.1 + 31i along c."]}, "run_times": {"this_property": ["r²SCAN single point with independent-particle optics (6 atoms, 540 k-points, 270-point k-mesh for the optics, 86 bands, k·p interpolation between the k-points): 38 s on 4 vCPUs (AMD EPYC)."]}}